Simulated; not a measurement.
{"formula": "Ru2RhAl3", "space_group": "Cmmm", "property": "relaxed structure and formation energy", "method": {"name": "r²SCAN", "program": "dft", "known_error": "On alloys and other crystals with few anions or none in our tests, it missed measured formation enthalpies by 0.05 eV per atom and volumes by 1.5% on average. Its competing phases and elements may have used any of our builds. Put on one zero, their energies agreed within 0.13 meV per atom in nine of ten, but about one magnetic run in fifty ended in another state."}, "notes": ["A learned potential took the relaxation's first steps, and DFT finished it. No distortion of lower symmetry was looked for, except any that an order of spins or orbitals brings, so the crystal may be unstable against one.", "The hull is built from a list of measured and predicted phases of these elements, in the same method. Most of those were relaxed by a learned potential and then loosely by DFT, which in a few left the potential's cell as it was.", "In our tests the cohesive energies of 22 transition metals missed by 0.4 eV per atom on average, and a compound carries its elements' errors in proportion.", "The states at the Fermi level are averaged over about 0.1 eV.", "A label such as Al1 counts that element's sites, in the structure's order.", "The formation energy is relative to hcp Ru, fcc Rh and fcc Al.", "Our list of phases has no other structure of this formula, so none was compared."], "structure": {"cell": {"a": 4.213, "b": 12.64, "c": 2.98}, "sites": [["Ru", "4i", 0, 0.335, 0], ["Rh", "2a", 0, 0, 0], ["Al", "2c", 0.5, 0, 0.5], ["Al", "4j", 0, 0.1689, 0.5]], "relaxed_in": "r²SCAN", "before_relaxation": {"source": "a guess, made by putting other elements into another crystal's structure, and relaxing or resizing it with learned potentials", "space_group": "Cmmm", "cell": {"a": 4.218, "b": 12.66, "c": 2.978}, "sites": [["Ru", "4i", 0, 0.3355, 0], ["Rh", "2a", 0, 0, 0], ["Al", "2c", 0.5, 0, 0.5], ["Al", "4j", 0, 0.1695, 0.5]]}}, "values": {"formation_energy_eV_per_atom": -0.894, "energy_above_hull_meV_per_atom": 7, "cohesive_energy_eV_per_atom": 5.7, "band_gap_eV": 0.0, "states_at_fermi_level_per_eV_per_atom": 0.61, "unenhanced_sommerfeld_coefficient_mJ_per_K2_per_mol_of_atoms": 1.45, "density_g_per_cm3": 8.08, "volume_Å3_per_atom": 13.22, "magnetic_order": "none", "dimensions_of_bonding": 3, "is_polar": false, "nearest_neighbours_Å": {"Ru–Al": 2.56, "Rh–Al": 2.58}, "neighbours": {"Ru": "8 Al (2 at 2.56, 2 at 2.57 and 4 at 2.58 Å), 2 Rh at 2.96 Å and 4 Ru (2 at 2.98 and 2 at 3.01 Å)", "Rh": "8 Al (4 at 2.58 and 4 at 2.60 Å), 4 Ru at 2.96 Å and 2 Rh at 2.98 Å", "Al1": "4 Ru at 2.56 Å, 4 Rh at 2.58 Å and 6 Al (2 at 2.98 and 4 at 3.00 Å)", "Al2": "6 Ru (2 at 2.57 and 4 at 2.58 Å), 2 Rh at 2.60 Å and 6 Al (2 at 2.94, 2 at 2.98 and 2 at 3.00 Å)"}, "lowest_mixture_of_other_formulas": [{"formula": "RuRhAl2", "space_group": "Fm-3m", "share_of_atoms": 0.667, "formation_energy_eV_per_atom": -0.995, "structure_is_from": "the Materials Project"}, {"formula": "RuAl", "space_group": "Pm-3m", "share_of_atoms": 0.333, "formation_energy_eV_per_atom": -0.712, "structure_is_from": "the Materials Project"}], "energy_above_that_mixture_meV_per_atom": 7}, "notes_on_the_results": {"notes": ["The relaxed crystal is itself among the listed phases, one built by analogy with a form of LiRu₂Al₃.", "No lower state came from starting with parallel or opposed spins."]}, "run_times": {"relaxation_and_ground_state": ["The learned potential PET-MAD, first guess at the structure, which DFT may not use (6 atoms): 9 s on 4 vCPUs (Intel Xeon).", "r²SCAN single point, 11 runs: from 4 s (6 atoms, 384 k-points, light settings) to 18 s (12 atoms, 192 k-points, spin-polarised, light settings) on 4 vCPUs, summing to 1.9 min.", "r²SCAN relaxation (6 atoms, 486 k-points, 4 steps): 8 s on 4 vCPUs (AMD EPYC).", "r²SCAN relaxation (6 atoms, 1,080 k-points, 4 steps): 16 s on 16 vCPUs (AMD EPYC).", "r²SCAN single point with band energies (6 atoms, 560 k-points, bands at 432 k-points): 5 s on 16 vCPUs (AMD EPYC).", "Together these used 14 vCPU-minutes."]}}